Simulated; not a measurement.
{"formula": "Sr2CoMoO6", "space_group": "C2/m", "property": "a calculation that gave no result", "of": {"calculation": "a core-hole calculation", "settings": {"element": "O", "functional": "hse06"}}, "method": {"name": "a core-hole calculation in HSE06, for the crystal as relaxed in r²SCAN+U (U = 2.3 eV on Co and 2.7 eV on Mo)", "program": "dft"}, "notes": ["The remaining notes are on the crystal's structure and ground state.", "In our tests on oxides, the gap in r²SCAN with a U missed measured ones by 0.5 eV on average, and was about as often too wide as too narrow.", "r²SCAN+U can choose the wrong magnetic order, or give one to a crystal that really has none.", "With a U, an order of the d orbitals can distort a crystal far more than it really does."], "structure": {"cell": {"a": 9.689, "b": 5.58, "c": 5.632, "beta": 125.52}, "sites": [["Sr", "4i", 0.2512, 0, 0.7553], ["Co", "2a", 0, 0, 0], ["Mo", "2d", 0, 0.5, 0.5], ["O", "4i", 0.2602, 0, 0.3149], ["O", "8j", 0.0289, 0.2593, 0.7677]], "relaxed_in": "r²SCAN+U (U = 2.3 eV on Co and 2.7 eV on Mo)", "starting_structure": "a calculated one from the Materials Project"}, "ground_state": {"method": "r²SCAN+U", "program": "dft", "energy_above_hull_meV_per_atom": 0, "magnetic_order": "antiferromagnetic"}, "notes_on_the_results": {"notes": ["The electrons did not reach self-consistency.", "The remaining notes are on the crystal's structure and ground state.", "The crystal's relaxation began in space group Fm-3m with 10 atoms in the primitive cell, and didn't keep that symmetry."]}, "run_times": {"this_calculation": ["HSE06 single point (20 atoms, 36 k-points, spin-polarised): 4.9 min on 16 vCPUs (AMD EPYC).", "PBEsol+U DFPT permittivity and Born charges with their ground state (20 atoms, 72 k-points, further k-points of its own for the field's response, spin-polarised): 3.2 min on 16 vCPUs (AMD EPYC).", "pydefect, image-charge correction: 2 s on 4 vCPUs (Intel Xeon).", "HSE06 ΔSCF core-level binding energy from a ground state and a core-hole run, with its SCF unconverged (60 atoms, 12 k-points, spin-polarised): 6.0 min on 32 vCPUs (AMD EPYC).", "Together these used 5.3 vCPU-hours."]}}